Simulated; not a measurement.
{"formula": "Cs2Ag2PbBr6", "space_group": "C2/m", "property": "orbital make-up of the electronic states", "method": {"name": "r²SCAN+rVV10, with Löwdin's projections of the states", "program": "our DFT code", "known_error": "In our tests on 61 crystals, our DFT code and VASP agreed within 0.05 eV on a centre and 1 point on a share nine times in ten, but another choice of orbitals often changes a share by 10 to 60% of itself, and typically moves a centre by 0.1 eV, or by 0.3 for an early metal's d and 0.7 for a metal's p."}, "notes": ["Our DFT code projects the states on free atoms' orbitals, made orthogonal by Löwdin's method, and our own script averages over energy, so counts and shares are approximate.", "A shell's centre is the mean energy of the middle 80% of its filled states, over all its element's atoms, and its marks are the means around their 10% and 90% points. Its count includes its share of the bonds, so a formally empty shell has one too.", "Energies are from the valence-band top, and states are counted down to −12 eV, or −17 for Cs 5p, Pb 6s, Pb 6p and Br 4p. A shell may have gaps between its marks, so its centre is a mean and needn't be a level. Weight in a distant band can pull a mark far out, and the centre too.", "The shares of the highest filled and the lowest empty state are means over any states that are degenerate with them. Those within 0.3 eV can differ, since a flatter band nearby can outweigh that state.", "The empty d shell of Cs isn't projected on, so the other atoms' shares take in part of that weight.", "These states are calculated without spin–orbit coupling, which would split Br 4p, Cs 5p and Pb 6p.", "The remaining notes are on the crystal's structure and ground state.", "r²SCAN+rVV10 puts Cu's and Ag's filled d levels too high, so such a compound's gap is typically 1 to 2 eV too narrow, and can close.", "With spin–orbit coupling a gap in r²SCAN+rVV10 is usually too narrow, so it needn't be nearer the real one than the gap without."], "caution": "Some of these results are doubtful; see the notes after them.", "values": {"filled_shells": {"Cs 5p": {"electrons_per_atom": 6.0, "centre_eV": -7.54, "lower_mark_eV": -7.6, "upper_mark_eV": -7.5}, "Ag 4d": {"electrons_per_atom": 9.9, "centre_eV": -2.69, "lower_mark_eV": -3.8, "upper_mark_eV": -1.0}, "Pb 6s": {"electrons_per_atom": 2.0, "centre_eV": -6.82, "lower_mark_eV": -8.3, "upper_mark_eV": -1.1}, "Pb 6p": {"electrons_per_atom": 1.4, "centre_eV": null, "lower_mark_eV": null, "upper_mark_eV": -1.6}, "Br 4p": {"electrons_per_atom": 5.6, "centre_eV": -2.03, "lower_mark_eV": -3.8, "upper_mark_eV": -0.8}}, "shares_within_0.3_eV_of_the_valence_band_top_percent": {"Br 4p": 68, "Ag 4d": 19, "Pb 6s": 11, "the rest": 2}, "shares_within_0.3_eV_of_the_conduction_band_bottom_percent": {"Pb 6p": 35, "Br 4p": 9, "Ag 4d": 2, "the rest": 54}, "shares_of_the_highest_filled_state_percent": {"Br 4p": 69, "Ag 4d": 18, "Pb 6s": 11, "the rest": 2}, "shares_of_the_lowest_empty_state_percent": {"Pb 6p": 36, "Br 4p": 6, "Ag 4d": 2, "the rest": 56}}, "structure": {"cell": {"a": 14.939, "b": 7.874, "c": 7.833, "beta": 119.41}, "sites": [["Cs", "4i", 0.2438, 0, 0.7058], ["Ag", "4i", 0.4239, 0, 0.3032], ["Pb", "2a", 0, 0, 0], ["Br", "4i", 0.2282, 0, 0.1553], ["Br", "8j", 0.0499, 0.2567, 0.3145]], "relaxed_in": "r²SCAN+rVV10", "starting_structure": "a calculated one from the Alexandria database"}, "ground_state": {"method": "r²SCAN+rVV10", "program": "our DFT code", "energy_above_hull_meV_per_atom": 56, "magnetic_order": "none"}, "notes_on_the_results": {"notes": ["Part of Pb 6p lies far down, among the s bands, which pull its lower mark down to −14.3 eV, and can pull its centre too, which comes out at −4.35 eV, so neither is given as a value.", "The highest energy at which Cs 5p holds most of the states is −7.42 eV, and the next band begins 2.85 eV above that.", "The rest of the states lies in shells that aren't named, such as most elements' outer s, or in no orbital, as between the atoms. At the conduction-band bottom it is so large that the named shells are a poor description. Most metals' empty p shells aren't projected on, so their neighbours' counts and shares take in part of that weight."]}, "run_times": {"this_property": ["Our DFT code, r²SCAN+rVV10 single point with density of states (11 atoms, 4×4×4 k-mesh, 648-point k-mesh for the density of states): 47 s on 16 vCPUs (Intel Xeon)."]}}